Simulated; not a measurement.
{"formula": "CsPuVSe4", "space_group": "P2_1/m", "property": "relaxed structure and formation energy", "method": {"name": "r²SCAN+rVV10", "program": "dft", "known_error": "On compounds of Pa to Cm in our tests, with or without rVV10, it missed over 50 measured formation enthalpies by 0.07 to 0.08 eV per atom and 147 volumes by 2.2% on average."}, "notes": ["A learned potential took the relaxation's first steps, and DFT finished it. No distortion of lower symmetry was looked for, except any that an order of spins or orbitals brings, so the crystal may be unstable against one.", "The values with spin–orbit coupling rest on a further run, with no atom moved and the spins started along c. All the others leave it out. With Pa to Cm we haven't tested the coupling's effect on the formation energy against measurement, and it can differ much between functionals and between programs.", "The hull is built from a list of measured and predicted phases of these elements, in the same method. Most of those were relaxed by a learned potential and then loosely by DFT, which in a few left the potential's cell as it was.", "In our tests the cohesive energies of 22 transition metals missed by 0.4 eV per atom on average, and a compound carries its elements' errors in proportion.", "In our tests the cohesive energies of Th to Cm missed by up to 1 eV per atom.", "The density takes Pu's mass number as 244.", "A label such as Se1 counts that element's sites, in the structure's order.", "Our list of phases has no other structure of this formula, so none was compared.", "A partly filled 5f shell has several states in r²SCAN, and a calculation can end in one that is up to 0.1 eV per atom above the lowest, with another gap and another ranking of the magnetic orders.", "The moments on plutonium are the spins alone, without the orbital moment, which opposes the spin and is usually as large or larger. The real moments on plutonium, and their order, may be quite different, or they may vanish. With five 5f electrons plutonium's real moment is about 1 μB at most, and with six it is zero, so a larger spin here doesn't mean a larger real moment.", "Plutonium has no stable isotope, so this crystal is radioactive.", "r²SCAN+rVV10 can choose the wrong magnetic order, or give one to a crystal that really has none."], "caution": "Some of these results are doubtful; see the notes after them.", "structure": {"cell": {"a": 6.703, "b": 6.926, "c": 9.724, "beta": 109.33}, "sites": [["Cs", "2e", 0.2454, 0.25, 0.4409], ["Pu", "2e", 0.2771, 0.25, 0.9519], ["V", "2e", 0.7186, 0.25, 0.8346], ["Se", "2e", 0.9121, 0.25, 0.6776], ["Se", "2e", 0.9257, 0.25, 0.0731], ["Se", "4f", 0.4811, 0.5086, 0.7951]], "relaxed_in": "r²SCAN+rVV10", "before_relaxation": {"source": "a calculated one from the Alexandria database", "space_group": "P2_1/m", "cell": {"a": 6.708, "b": 6.963, "c": 9.958, "beta": 108.93}, "sites": [["Cs", "2e", 0.2366, 0.25, 0.4385], ["Pu", "2e", 0.2785, 0.25, 0.9555], ["V", "2e", 0.7164, 0.25, 0.8378], ["Se", "2e", 0.9219, 0.25, 0.6894], ["Se", "2e", 0.9262, 0.25, 0.0713], ["Se", "4f", 0.4816, 0.5098, 0.7974]]}}, "values": {"formation_energy_eV_per_atom": -1.385, "energy_above_hull_meV_per_atom": 59, "cohesive_energy_eV_per_atom": 4.27, "band_gap_eV": 0.15, "gap_is_direct": false, "least_direct_gap_eV": 0.22, "density_g_per_cm3": 5.8, "volume_Å3_per_atom": 30.43, "magnetic_order": "ferromagnetic", "kind_of_order_is_decided_in_this_method": false, "net_moment_μB_per_formula_unit": 6.0, "formation_energy_with_spin_orbit_eV_per_atom": -1.372, "band_gap_with_spin_orbit_eV": 0.2, "dimensions_of_bonding": 3, "is_polar": false, "nearest_neighbours_Å": {"V–Se": 2.27, "Pu–Se": 2.96, "Cs–Se": 3.51}, "neighbours": {"Cs": "9 Se (8 at 3.51 to 3.77 and 1 at 4.30 Å) and 1 V at 4.08 Å [2 more Se at 4.94 Å]", "Pu": "8 Se (4 at 2.96, 2 at 2.97 and 2 at 3.70 Å) and 2 V at 3.51 and 3.53 Å [1 more Se at 4.11 Å]", "V": "4 Se (1 at 2.27, 1 at 2.31 and 2 at 2.34 Å) [VSe₄ tetrahedron, angles 100 to 113°]", "Se1": "1 V at 2.31 Å, 1 Pu at 2.96 Å and 4 Cs (2 at 3.69, 1 at 3.70 and 1 at 4.30 Å)", "Se2": "1 V at 2.27 Å, 3 Pu (1 at 2.96 and 2 at 3.70 Å) and 1 Cs at 3.51 Å", "Se3": "1 V at 2.34 Å, 2 Pu at 2.96 and 2.97 Å and 2 Cs at 3.74 and 3.77 Å"}, "lowest_mixture_of_other_formulas": [{"formula": "Cs3VSe4", "space_group": "Pnma", "share_of_atoms": 0.381, "formation_energy_eV_per_atom": -1.328, "structure_is_from": "Alexandria"}, {"formula": "Pu2Se3", "space_group": "Pnma", "share_of_atoms": 0.286, "formation_energy_eV_per_atom": -1.929, "structure_is_from": "the Materials Project"}, {"formula": "V5Se8", "space_group": "C2/m", "share_of_atoms": 0.248, "formation_energy_eV_per_atom": -0.987, "structure_is_from": "the Materials Project"}, {"formula": "PuSe2", "space_group": "P2_1/c", "share_of_atoms": 0.086, "formation_energy_eV_per_atom": -1.658, "structure_is_by_analogy": true}], "energy_above_that_mixture_meV_per_atom": 59}, "notes_on_the_results": {"notes": ["Through its 8 Se, Pu shares edges with 4 Pu and 4 V, and corners with 2 Pu. Through its 4 Se, V shares edges with 4 Pu. That count leaves out Cs.", "The formation energy is relative to bcc Cs, distorted δ-Pu (not its usual form, antiferromagnetic in r²SCAN+rVV10, unlike the real metal), bcc V and trigonal Se.", "The magnetic order is undecided, since the lowest states are too close to rank with confidence.", "The band gap is indirect, from a point near k = (0.5, 0.25, 0) to the zone-boundary point k = (0.5, 0, −0.5). Both edges of the gap belong to the majority spin. The least direct gap within one spin lies at a point near k = (0.47, 0.12, −0.21). r²SCAN puts the filled 5f levels of plutonium too high and the empty ones too low, so the real gap may be much wider than r²SCAN's. Here k is in the reciprocal axes of the conventional cell.", "Spin–orbit coupling changes the gap by at most a third, and on average narrows the direct gaps by under a third of the least one, so the bands are taken not to be inverted by it."]}, "run_times": {"relaxation_and_ground_state": ["The learned potential PET-OMat, first guess at the structure, which DFT may not use (14 atoms): 12 s on 4 vCPUs (AMD EPYC).", "r²SCAN+rVV10 single point (14 atoms, 24 k-points, spin-polarised): 3.7 min on 4 vCPUs (Intel Xeon).", "r²SCAN+rVV10 single point, 30 runs (spin-polarised): from 22 s (14 atoms, 30 k-points, light settings) to 19 min (28 atoms, 16 k-points, light settings) on 16 vCPUs, summing to 72 min.", "r²SCAN+rVV10 relaxation, 2 runs (14 atoms, 54 k-points, spin-polarised): 4.7 min (8 steps) and 11 min (9 steps) on 16 vCPUs (Intel Xeon).", "r²SCAN+rVV10 single point with band energies, 5 runs (14 atoms, spin-polarised): from 74 s (30 k-points, bands at 21 k-points) to 4.2 min (96 k-points, bands at 122 k-points) on 16 vCPUs (Intel Xeon), summing to 14 min.", "r²SCAN+rVV10+SOC single point with band energies, 2 runs (14 atoms, 30 k-points): 7.9 min (bands at 21 k-points) and 28 min (with a search for the band edges over many further k-points) on 16 vCPUs (Intel Xeon).", "Together these used 37 vCPU-hours."]}}